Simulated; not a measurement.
{"formula": "Na2RhCuH6", "space_group": "P-3m1", "property": "orbital make-up of the electronic states", "method": {"name": "r²SCAN, with Löwdin's projections of the states", "program": "our DFT code", "known_error": "In our tests on 61 crystals, our DFT code and VASP agreed within 0.05 eV on a centre and 1 point on a share nine times in ten, but another choice of orbitals often changes a share by 10 to 60% of itself, and typically moves a centre by 0.1 eV, or by 0.3 for an early metal's d and 0.7 for a metal's p."}, "notes": ["Our DFT code projects the states on free atoms' orbitals, made orthogonal by Löwdin's method, and our own script averages over energy, so counts and shares are approximate.", "A shell's centre is the mean energy of the middle 80% of its filled states, over all its element's atoms, and its marks are the means around their 10% and 90% points. Its count includes its share of the bonds, so a formally empty shell has one too.", "Energies are from the valence-band top, and states are counted down to −12 eV. A shell may have gaps between its marks, so its centre is a mean and needn't be a level. Weight in a distant band can pull a mark far out, and the centre too.", "The shares of the highest filled and the lowest empty state are means over any states that are degenerate with them. Those within 0.3 eV can differ, since a flatter band nearby can outweigh that state.", "The rest of the states lies in shells that aren't named, such as most elements' outer s, or in no orbital, as between the atoms. Most metals' empty p shells aren't projected on, so their neighbours' counts and shares take in part of that weight."], "values": {"filled_shells": {"Rh 4d": {"electrons_per_atom": 8.4, "centre_eV": -3.36, "lower_mark_eV": -6.1, "upper_mark_eV": -1.4}, "Cu 3d": {"electrons_per_atom": 9.8, "centre_eV": -1.81, "lower_mark_eV": -3.8, "upper_mark_eV": -0.8}, "H 1s": {"electrons_per_atom": 1.3, "centre_eV": -4.64, "lower_mark_eV": -7.0, "upper_mark_eV": -1.9}}, "shares_within_0.3_eV_of_the_valence_band_top_percent": {"Cu 3d": 51, "H 1s": 44, "Rh 4d": 2, "the rest": 4}, "shares_within_0.3_eV_of_the_conduction_band_bottom_percent": {"H 1s": 34, "Rh 4d": 30, "Cu 3d": 1, "the rest": 35}, "shares_of_the_highest_filled_state_percent": {"Cu 3d": 49, "H 1s": 48, "the rest": 3}, "shares_of_the_lowest_empty_state_percent": {"Rh 4d": 33, "H 1s": 32, "the rest": 35}}, "structure": {"cell": {"a": 5.121, "c": 4.906}, "sites": [["Na", "2d", "1/3", "2/3", 0.1799], ["Rh", "1a", 0, 0, 0], ["Cu", "1b", 0, 0, 0.5], ["H", "6i", 0.1468, 0.8532, 0.7852]], "relaxed_in": "r²SCAN", "starting_structure": "a calculated one from the Alexandria database"}, "ground_state": {"method": "r²SCAN", "program": "our DFT code", "energy_above_hull_meV_per_atom": 23, "magnetic_order": "none"}, "notes_on_the_results": {"notes": ["The remaining notes are on the crystal's structure and ground state.", "At its size, the gap in r²SCAN is typically 20 to 40% too narrow, by our tests, and can be under half the real one."]}, "run_times": {"this_property": ["Our DFT code, r²SCAN single point with density of states (10 atoms, 294 k-points, 2,028-point k-mesh for the density of states): 14 s on 16 vCPUs (Intel Xeon)."]}}